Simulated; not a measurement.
{"fragment": "Rh(C2H5)F", "formula": "RhC2H5F", "face": "RhAl(110)", "about": "Part of a network of reactions for the thermal atomic layer deposition of RhAl on itself. The slab was cut from the crystal at rev-vdW-DF2's lattice (a = 2.990 Å), and is 6.4 Å thick, with its lowest 50% of atoms held and Al and Rh outermost. In rev-vdW-DF2 it had the lowest surface energy of 8 endings of 5 low-index faces that aren't polar, each in its smallest cell, at chemical potentials midway between those of the film's equilibria with its two neighbouring solids. In rev-vdW-DF2's tests of this slab with Cl, CO and an adatom, a finer k-mesh than the energies' moved an energy of adsorption by up to 0.04 eV (2.3%), a wider cell (where the site was the same) by 0.009 eV (0.5%), and more held layers by 0.06 eV (3.7%), where the percentages are of those energies' mean size.", "method": "Plane-wave PAW DFT. rev-vdW-DF2 made the structures and vibrations, from starts that learned potentials proposed, and r²SCAN+rVV10, optB88-vdW and RPBE are single points on those structures. optB88-vdW is close kin to rev-vdW-DF2, so their agreement shows little, and RPBE has no dispersion, so it binds large fragments too weakly. A star marks what is adsorbed. Each fragment is alone in its cell on a clean face, where a film that grows is crowded and rough. Energies are electronic, with no zero-point energy unless they say so. The slab is Al32Rh32, with its lowest 32 atoms held, in a cell of 1.01 nm² by 25 Å, with a dipole correction. Its k-mesh is 2×2 shifted for structures and 3×3 for energies, which are extrapolated from a Gaussian smearing of 0.2 eV. Each energy had a search for lower electronic states. rev-vdW-DF2's also tested for a magnet, and the other methods have spin only where it found one. Free molecules and solids were relaxed in rev-vdW-DF2 too, in cells and meshes of their own, and each method has one cutoff for them and the slab. Atoms count as bonded within 1.22 times the sum of their covalent radii plus 0.1 Å, and hollows of different stacking aren't told apart. Wavenumbers are with the slab held still, so by the reduced mass the stretch of a bond to one of its atoms is too low, by up to about half where that atom is much the lighter.", "search": "The learned potential PET-MAD relaxed 112 starts, which were made by docking it at random sites. It then tried 64 changes to the lowest. Another learned potential relaxed 144 more starts. DFT relaxed 5 of the proposed structures.", "known_errors": ["Against 9 binding energies of H, O and small molecules on Ru, Rh and Ir, derived from measurements, the mean absolute error was 0.33 eV (29% of the mean size) in rev-vdW-DF2, 0.49 (43%) in r²SCAN+rVV10, 0.33 (29%) in optB88-vdW and 0.29 (25%) in RPBE. In rev-vdW-DF2, all of them were too strong. RPBE's error is mostly that of NH₃ and two alkanes, which it binds too weakly or not at all. In rev-vdW-DF2, 7 differences between them of over 0.2 eV (0.61 on average) were 25% off, and 100% had the right sign. So rev-vdW-DF2 missed our pass mark (0.2 eV and 25%, with differences under 50% off and 85% right in sign). Trends between faces are barely tested. No measured case had a halogen, a precursor or a large ligand, or was on Mo or a compound.", "In all 26 whole reactions that were checked against tabulated enthalpies (of metal halides, carbonyls and RuO₄), all four methods put the way from the gaseous precursor to the film too far uphill, by a mean 1.6 to 1.9 eV a molecule (47% to 57% of the mean size). Their spread doesn't show this error, and how it's shared among the steps is unknown.", "A random 75 early fragments were searched again, about three times as hard and from another seed. In rev-vdW-DF2 that found a state over 0.1 eV lower (3% of a mean formation energy) in 6 of them, by at most 0.8 eV. The larger ones among them had had about 50 to 65 starts on PET-MAD, where later ones have 112."], "first_starts_that_became_something_else_on_PET-MAD": {"Rh(C2H5)* + F*": 44, "RhH(C2H4)F*": 4}, "formation_energy_eV": {"reaction": "Rh(solid) + 2 CH4(g) + HF(g) → Rh(C2H5)F* + 2 H2(g)", "rev-vdW-DF2": 1.34, "r²SCAN+rVV10": 1.35, "optB88-vdW": 1.14, "RPBE": 2.02, "range": "0.88 eV, 60% of their mean size (0.21 eV without RPBE)", "signs": "agree"}, "in_rev-vdW-DF2": {"bonded": "Rh to 2 Al and 2 Rh; F to 1 Al", "bonds_to_the_slab_Å": {"Rh1–Al(s)": [2.36, 3.13], "Rh1–Rh(s)": [2.55, 2.93], "F9–Al(s)": [1.76]}, "own_bonds_Å": {"Rh1–C2": 2.03, "C2–H3": 1.1, "C2–H4": 1.1, "Rh1–C5": 2.42, "C2–C5": 1.51, "C5–H6": 1.1, "Rh1–H7": 2.01, "C5–H7": 1.15, "C5–H8": 1.1, "Rh1–F9": 2.32}, "bader_charge_e": -1.13, "bader_charges_e": {"Rh1": -0.22, "C2": -0.12, "H3": 0.01, "H4": 0.02, "C5": -0.02, "H6": 0.03, "H7": -0.01, "H8": 0.03, "F9": -0.86}, "work_function_eV": {"clean": 5.05, "with_it": 4.53}, "d_band_centre_of_the_bonded_atoms_when_clean_eV": -1.61, "largest_move_of_a_slab_atom_Å": 0.3, "poses_and_their_eV_above_it_on_the_structures_mesh": [["Rh to 2 Al and 2 Rh; F to 1 Al", 0.0], ["Rh to 2 Al and 2 Rh; F to 1 Al", 0.03], ["Rh to 2 Al and 2 Rh; F to 1 Al", 0.13]], "structure_Å": "Rh1 0.00 0.00 1.89; C2 -1.58 -0.83 2.86; H3 -2.15 0.02 3.26; H4 -2.26 -1.57 2.42; C5 -0.53 -1.41 3.79; H6 -0.46 -2.50 3.72; H7 0.53 -1.05 3.52; H8 -0.65 -1.09 4.83; F9 2.06 1.08 2.01; Al(s) 0.71 -1.18 -0.02; Al(s) 2.33 1.35 0.29; Rh(s) -0.31 1.43 -0.20; Rh(s) -1.91 -0.97 -0.11"}, "run_times": ["a search for a fragment's poses with the learned potential PET-MAD (73 atoms): 552 s on 16 vCPUs (Intel Xeon).", "relaxations with a learned potential, and not DFT (73 atoms): 28 s on one shared H100.", "rev-vdW-DF2 relaxation of a slab, 6 runs (64 to 73 atoms): 21 to 404 s each on 16 vCPUs (AMD EPYC, Intel Xeon).", "rev-vdW-DF2 single point on a slab, with a search for lower electronic states, 3 runs (64 to 73 atoms): 12 to 260 s each on 16 vCPUs (AMD EPYC, Intel Xeon).", "r²SCAN+rVV10 single point on a slab, with a search for lower electronic states, 2 runs (64 to 73 atoms): 72 to 267 s each on 16 vCPUs (AMD EPYC, Intel Xeon).", "optB88-vdW single point on a slab, with a search for lower electronic states, 2 runs (64 to 73 atoms): 21 to 37 s each on 16 vCPUs (AMD EPYC).", "RPBE single point on a slab, with a search for lower electronic states, 2 runs (64 to 73 atoms): 18 to 28 s each on 16 vCPUs (AMD EPYC).", "rev-vdW-DF2 force constants of an adsorbate by finite differences in the DFT code, 2 runs (73 atoms): 517 to 893 s each on 16 vCPUs (Intel Xeon)."]}